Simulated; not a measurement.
{"formula": "Ra2NpAmO6", "space_group": "P-1", "property": "magnetic ordering temperature, exchange couplings and magnons", "method": {"name": "r²SCAN+U (U = 1 eV on Np) fit to collinear orders' energies, with a classical Monte Carlo", "program": "The DFT code and UppASD 6.0.2", "known_error": "Our tests had too few crystals with such spins to give its error."}, "notes": ["These values belong to the calculated collinear order, which may well not be the real one, and another order would have others.", "Because of the f moments of Am and Np, none of the figures below is given as a value.", "The couplings are from the energies of collinear orders, with the relaxed crystal held. 24 runs were made, in cells of up to 40 atoms. The k-meshes have 30 to 60 points.", "The Curie–Weiss temperature is much rougher than an ordering temperature, and can have the wrong sign where couplings compete.", "With a U the couplings and magnons may still be too strong. Classical spins order too low, which can hide that in the temperature.", "The remaining notes are on the crystal's structure and ground state.", "Nearly all the compounds of Am and Ra from which the hull is built are copies of like elements' compounds, so a missing competing phase is likelier than usual.", "A partly filled 5f shell has several states in r²SCAN, and a calculation can end in one that is up to 0.1 eV per atom above the lowest, with another gap and another ranking of the magnetic orders. An order of the 5f electrons can distort a crystal far more here than it really does: in our tests it strained a cubic one by 3.5%. In our tests against measurement, r²SCAN bound trivalent americium too weakly, by about 0.8 eV for each Am atom, and tetravalent by 0.4. So it can make americium divalent where it really isn't.", "The ground state's moments on neptunium and americium are the spins alone, without the orbital moments that spin–orbit coupling brings. The real moments on neptunium and americium, and their order, may be quite different, or they may vanish.", "An order of f orbitals can distort a crystal far more here than it really does.", "r²SCAN puts the filled 5f levels of americium too high and the empty ones too low, so the real gap may be much wider than r²SCAN's, as it was by 1.5 to 2 eV in our tests of three dioxides.", "The ground state's two gaps alone don't show whether spin–orbit coupling has inverted the bands.", "With spin–orbit coupling a gap in r²SCAN+U is usually too narrow, unless the bands are inverted, so it needn't be nearer the real one than the gap without.", "r²SCAN+U can choose the wrong magnetic order, or give one to a crystal that really has none."], "caution": "Some of these results are doubtful; see the notes after them.", "structure": {"cell": {"a": 6.266, "b": 6.269, "c": 6.285, "alpha": 89.89, "beta": 60.3, "gamma": 60.09}, "sites": [["Ra", "2i", 0.4952, 0.7546, 0.2552], ["Np", "1a", 0, 0, 0], ["Am", "1g", 0, 0.5, 0.5], ["O", "2i", 0.0088, 0.7815, 0.7103], ["O", "2i", 0.0462, 0.7081, 0.1815], ["O", "2i", 0.4755, 0.7948, 0.7398]], "relaxed_in": "r²SCAN+U (U = 1 eV on Np)", "starting_structure": "a guess, made by putting other elements into another crystal's structure, with its cell estimated from like compounds, by learned potentials and a fit to DFT's volumes"}, "values": {"neel_temperature_K": null}, "ground_state": {"method": "r²SCAN+U", "program": "dft", "energy_above_hull_meV_per_atom": 8, "magnetic_order": "antiferromagnetic", "kind_of_order_is_decided_in_this_method": false}, "notes_on_the_results": {"notes": ["They are fitted to E = −Σ J e·e over pairs of unit vectors, so a positive J favours parallel spins. There are 16 couplings, out to 7.7 Å, which take in those of longer bonds. Of the couplings, 12 are too small to tell from none, and taken as none. The fit has no separate term for one bond within that reach, at 7.68 Å, so its coupling is either missing or taken in by others. The fit misses the energies by 1.0 meV per spin, where those energies span 71 meV per spin. With only 7 of the couplings it misses by 2.1, so the others may be standing in for something else, and the results are rough. The spins are Np 2.0 and Am 6.0 μB, by the orders' net moments. Spin–orbit coupling is left out, and the functional describes the f moments of Am and Np badly, so what follows may be far from the truth.", "The chief couplings in meV, each with the first atom's number of such neighbours: Np–Am +16.7 (2 at 4.43 Å), +17.5 (2 at 4.46 Å); Np–Np −4.0 (2 at 6.28 Å); Am–Am −3.0 (2 at 6.30 Å).", "All of one atom's couplings add up to: Np +60.4, Am +62.3 meV.", "In the model this order is stable against every small turn, so no spiral, canting or other order lies lower.", "In a classical Monte Carlo (UppASD) it orders at 94 K, against 237 K in mean field. In one direction its order has next to no stiffness, since its layers or chains are hardly coupled or since couplings cancel, and a lone layer or chain of such spins never quite orders. So the Monte Carlo's figure is only an estimate: the temperature at which the order spreads across the finite sample that was simulated, or across one of its layers. Whether and where the real crystal orders would depend on its anisotropy and on quantum fluctuations, which are left out. The Curie–Weiss temperature is +135 K for these classical spins.", "Magnons, by UppASD's linear spin-wave theory without anisotropy: their band is 91 meV wide, and a softer mode lies below the long waves, so no speed is given for them.", "With the same couplings, quantum spins that all had one S would have mean-field and Curie–Weiss temperatures (S + 1)/S times as large as these classical ones. But the model's moments differ in size, and if the real spins do too, no such factor holds.", "The remaining notes are on the crystal's structure and ground state.", "The crystal's relaxation began in space group Fm-3m with 10 atoms in the primitive cell, and didn't keep that symmetry.", "The magnetic order is undecided, since the lowest states are too close to rank with confidence.", "The gap depends on the order: in r²SCAN+U and on the same k-points, another state, with a net moment of 8.0 μB per formula unit, has a gap that is 0.13 eV narrower."]}, "run_times": {"this_property": ["r²SCAN+U single point, 24 runs (spin-polarised): from 40 s (20 atoms, 60 k-points) to 8.1 min (40 atoms, 30 k-points) on 16 vCPUs, summing to 88 min.", "UppASD, classical Heisenberg Monte Carlo temperature scan with the model's ground state and spin waves (4 spins and 12 couplings per cell, supercells of some thousands of spins): 28 s on 16 vCPUs (Intel Xeon).", "Together these used 24 vCPU-hours."]}}